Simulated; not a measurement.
{"formula": "Ca3Te2Se", "space_group": "Immm", "property": "large polarons", "method": {"name": "r²SCAN+rVV10, by Fröhlich's model and Feynman's solution of it, from the band masses, the Born charges and the vibrations at Γ, with the response to a field in r²SCAN", "program": "dft", "known_error": "In our tests on six simple semiconductors and halides, the electrons' coupling lay within 20% of the value that follows from measurements in five (listed by Devreese, arXiv:cond-mat/0004497) and was half of it in CuCl (whose measured phonon we took from memory), and holes, edges of d or f bands and compounds of Pb, Bi or Po weren't tested."}, "notes": ["Spin–orbit coupling is left out. Where an edge is made of the levels of Te or Se, other than s levels, it can change that carrier's mass severalfold, and the other values change with the mass.", "Masses are in electron masses, at the polar phonons' energy from each band edge, and α is the Fröhlich coupling. The model leaves out short-range forces, which can trap a carrier whatever its α.", "Here k is in the reciprocal vectors of the cell that is given.", "The remaining notes are on the crystal's structure and ground state.", "The gap in r²SCAN+rVV10 is typically 20 to 30% too narrow, by our tests.", "With spin–orbit coupling a gap in r²SCAN+rVV10 is usually too narrow, so it needn't be nearer the real one than the gap without."], "caution": "Some of these results are doubtful; see the notes after them.", "structure": {"cell": {"a": 4.372, "b": 6.224, "c": 13.181}, "sites": [["Ca", "2a", 0, 0, 0], ["Ca", "4i", 0, 0, 0.345], ["Te", "4j", 0.5, 0, 0.1692], ["Se", "2d", 0.5, 0, 0.5]], "relaxed_in": "r²SCAN+rVV10", "starting_structure": "a calculated one from the Alexandria database"}, "values": {"electron_frohlich_coupling": null, "electron_polaron_binding_meV": null, "electron_polaron_mass_m_e": null, "hole_frohlich_coupling": 1.33, "hole_polaron_binding_meV": 38, "hole_polaron_mass_m_e": 0.51, "mean_longitudinal_polar_phonon_meV": 28}, "ground_state": {"method": "r²SCAN+rVV10", "program": "dft", "energy_above_hull_meV_per_atom": 23, "magnetic_order": "none"}, "notes_on_the_results": {"notes": ["ε∞ is 5.69 and ε₀ is 11.7, and 1/ε∞ − 1/ε₀, as a mean over directions, is 0.0901. The longitudinal polar modes that screen most lie between 23 and 30 meV.", "Electrons, at the zone-boundary point k = (0.5, 0, 0.5): the conductivity mass is 0.37, and α uses ⟨√m⟩² = 0.42. Summed over the polar modes, α is 1.28, and with a mean phonon of 28 meV the length √(ħ/2mω) is 17.9 Å. The polaron is bound by 36.9 meV, and its mass is 0.49. With the band's anisotropy, the coupling is taken to add to the polaron's mass as α = 1.48 would in a round band. By direction and band, the masses run from about 0.27 to 1.4 or more, so one mass stands for them only roughly. None of these numbers for the electrons counts as a value, since in r²SCAN+rVV10 another valley at the zone-boundary point k = (0, 0, 1), or a flat stretch of the band, lies within 0.05 eV of their edge, and the model leaves that out.", "Holes, at Γ: the conductivity mass is 0.38, and α uses ⟨√m⟩² = 0.44. Summed over the polar modes, α is 1.33, and with a mean phonon of 28 meV the length √(ħ/2mω) is 17.5 Å. The polaron is bound by 37.9 meV, and its mass is 0.51. With the band's anisotropy, the coupling is taken to add to the polaron's mass as α = 1.58 would in a round band. By direction and band, the masses run from about 0.18 to 0.82 or more, so one mass stands for them only roughly."]}, "run_times": {"this_property": ["r²SCAN+rVV10 finite-difference Γ-point phonons with their ground state (6 atoms, 72 k-points): 26 s on 16 vCPUs (AMD EPYC).", "r²SCAN DFPT permittivity and Born charges with their ground state (6 atoms, 72 k-points, further k-points of its own for the field's response): 56 s on 4 vCPUs (AMD EPYC).", "r²SCAN+rVV10 single point with band energies, 5 runs (6 atoms, 48 k-points): from 7 s (bands at 7 k-points) to 16 s (bands at 105 k-points) on 4 vCPUs (AMD EPYC), summing to 48 s.", "Together these used 14 vCPU-minutes."]}}